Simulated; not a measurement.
{"formula": "KTl2PaS4", "space_group": "P2/m", "property": "refractive index and optical absorption", "method": {"name": "r²SCAN+rVV10 by independent particles, moved to HSE06's gap, without excitons, local fields, phonons or spin–orbit coupling", "program": "dft", "known_error": "In our tests on 54 crystals with direct gaps over 1.2 eV, it missed the refractive index measured below the gap by 3% on average, while Abbe numbers were about a quarter too high, and absorption near the edge was often only half the measured."}, "notes": ["If p, d or f levels of Tl and Pa form a band edge, spin–orbit coupling mixes them, which can brighten a weak or forbidden transition, though not one that parity forbids, and can shrink the spread between polarisations. r²SCAN+rVV10 misplaces the f levels of Pa, so the transitions from or to them are unreliable.", "The onsets share the error of HSE06's gap. In our three tests on gaps that end in an empty f level, HSE06 without spin–orbit coupling lay 0 to 1.1 eV above the measured optical gap.", "Coordinates of k are in the reciprocal axes of the conventional cell.", "The remaining notes are on the crystal's structure and ground state.", "Few compounds of Pa have been made, so a missing competing phase is likelier than usual.", "Without spin–orbit coupling, a narrow gap in r²SCAN+rVV10 of a compound of Sb, Te, Hg or Tl can be too wide as well as too narrow.", "With spin–orbit coupling a gap in r²SCAN+rVV10 is usually too narrow, so it needn't be nearer the real one than the gap without."], "caution": "Some of these results are doubtful; see the notes after them.", "structure": {"cell": {"a": 7.438, "b": 4.139, "c": 7.671, "beta": 107.99}, "sites": [["K", "1a", 0, 0, 0], ["Tl", "1f", 0, 0.5, 0.5], ["Tl", "1g", 0.5, 0, 0.5], ["Pa", "1e", 0.5, 0.5, 0], ["S", "2m", 0.2967, 0, 0.7975], ["S", "2n", 0.2916, 0.5, 0.208]], "relaxed_in": "r²SCAN+rVV10", "starting_structure": "a calculated one from the Alexandria database"}, "values": {"refractive_index_at_long_wavelengths": 2.53, "electronic_permittivity": 6.4, "refractive_index_at_589_nm": 2.78, "refractive_index_at_589_nm_by_polarisation": {"nearly perpendicular to the bc plane": 2.56, "along b": 2.74, "at 9° from c": 3.01}, "birefringence_at_long_wavelengths": 0.298, "birefringence_at_589_nm": 0.448, "abbe_number": null, "onset_of_direct_absorption_at_1_per_μm_eV": 2.45, "onset_above_band_gap_eV": 0.83, "onset_of_direct_absorption_at_10_per_μm_eV": 3.12, "direct_absorption_at_589_nm_per_μm": 0.043, "efficiency_of_an_ideal_solar_cell_0.5_μm_thick_by_direct_absorption_percent": 9.5}, "ground_state": {"method": "r²SCAN+rVV10", "program": "dft", "energy_above_hull_meV_per_atom": 14, "magnetic_order": "none"}, "notes_on_the_results": {"notes": ["Every transition is moved up by 0.71 eV, which makes the least direct gap 2.04 eV, as in HSE06. The band gap in HSE06 is 1.62 eV, and without phonons nothing is absorbed between the two.", "The transition across r²SCAN+rVV10's least direct gap, at the zone-boundary point k = (0, 0, 0.5), is forbidden or nearly so: its Kane energy 2|p|²/m is under 0.01 eV. The first transition at that point whose mean Kane energy is 1 eV or more lies 1.93 eV higher.", "Direct absorption that is under 1 per μm, but can still matter in a thick piece, begins at the least direct gap of 2.04 eV.", "Some polarisation reaches 1 per μm at 2.41 eV, and at 2.78 eV all of them do, a spread of 0.37 eV. The first polarisation lies nearly perpendicular to the ab plane and the last nearly perpendicular to the bc plane, 75° apart.", "Up to 9 eV, the mean ε₂, smoothed by 0.1 eV, has peaks of 7.7 at 4.0 eV and 9.9 at 5.4 eV.", "Light of 589 nm lies above the direct gap, so the index there is the real part of a complex one, which we haven't tested and which can change fast with the wavelength. The mean index rises by 0.2902 from 656 to 486 nm, for an Abbe number of 6.1, which doesn't count, since the crystal absorbs at or near those wavelengths.", "Sunlight (AM1.5G) offers 24.8 mA/cm² above the band gap of 1.62 eV, of which a film 500 nm thick on a mirror, with no reflection at its front, absorbs 8.0 by direct transitions. With only the radiative loss of a perfect absorber with that gap, a film's efficiency would be 9.5%. With so indirect a gap a real film also absorbs with a phonon's help, as silicon does, and could be far more efficient.", "Spin–orbit coupling, which is left out, narrows the least direct gap by 0.30 eV, and may move the onsets by as much. The absorption at 589 nm could then be much stronger. A solar cell's efficiency could be far from this one."]}, "run_times": {"this_property": ["HSE06 single point with band energies (8 atoms, 72 k-points, bands at 5 k-points): 65 s on 16 vCPUs (AMD EPYC).", "r²SCAN+rVV10 single point with independent-particle optics (8 atoms, 80 k-points, 89 bands, k·p interpolation between the k-points): 65 s on 4 vCPUs (AMD EPYC).", "r²SCAN+rVV10 single point with independent-particle optics (8 atoms, 80 k-points, 1 k-point for the optics, 25 empty bands): 24 s on 4 vCPUs (AMD EPYC).", "Together these used 23 vCPU-minutes."]}}